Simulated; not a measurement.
{"formula": "LiErO2", "space_group": "P2_1/c", "property": "Bader charges", "method": {"name": "r²SCAN, with Bader's analysis of the density", "program": "our DFT code", "known_error": "In our tests on ten compounds of lanthanides with 4f in the core, our DFT code's charge on the lanthanide was 0.03 to 0.08 e higher than VASP's, and no other element's differed by more."}, "notes": ["A Bader charge is not an oxidation state: in a salt it's usually smaller, and in an alloy it also counts how the atoms share the space.", "Our own script averages the atoms' charges, and gives any maximum of the density on a bond between two like atoms of a non-metal or metalloid to those atoms.", "The remaining notes are on the crystal's structure and ground state.", "A real form can lie above another if it is made at high pressure or temperature. DFT can also misrank two forms, as r²SCAN puts rutile above anatase, and hcp Co above bcc.", "Er is calculated as trivalent, with its 4f electrons held in the core, so their moment and levels are left out. Its PAW file is pslibrary's, regenerated with an added f projector that was set by agreement with VASP.", "The gap in r²SCAN is usually too narrow, but the 4f levels that are left out, above all Pr's and Tb's, can really lie inside a wide gap, and make the real one narrower still."], "caution": "The crystal's structure or ground state is in some doubt; see the notes after the results.", "structure": {"cell": {"a": 6.078, "b": 6.09, "c": 6.158, "beta": 119.01}, "sites": [["Li", "4e", 0.2115, 0.1543, 0.4395], ["Er", "4e", 0.2653, 0.6302, 0.5198], ["O", "4e", 0.0453, 0.6091, 0.7361], ["O", "4e", 0.4906, 0.1692, 0.1596]], "relaxed_in": "r²SCAN", "starting_structure": "a measured one from the Crystallography Open Database"}, "values": {"mean_charges_e": {"Li": 0.89, "Er": 2.14, "O": -1.52}, "mean_basin_volumes_Å3": {"Li": 3.4, "Er": 12.8, "O": 16.8}}, "ground_state": {"method": "r²SCAN", "program": "our DFT code", "energy_above_hull_meV_per_atom": 13, "magnetic_order_without_4f_moments": "none"}, "notes_on_the_results": {"notes": ["The remaining notes are on the crystal's structure and ground state.", "The crystal lies 13 meV per atom above another structure of this formula, one built by analogy with a form of LiDyO₂, in space group Pnma."]}, "run_times": {"this_property": ["Our DFT code, r²SCAN single point with Bader charges (16 atoms, 180 k-points): 26 s on 4 vCPUs (AMD EPYC)."]}}